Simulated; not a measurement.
{"formula": "Ni5CuZn4", "space_group": "P4/mmm", "property": "Bader charges", "method": {"name": "r²SCAN, with Bader's analysis of the density", "program": "our DFT code", "known_error": "In our tests on over 100 crystals, our DFT code's and VASP's mean charges of an element differed by 0.01 e in the median, and by about 0.3 e at most, in perchlorates, where our DFT code's match a calculation with all the electrons."}, "notes": ["Sites are numbered by element in the order of the structure's list, and are given only where an element's atoms differ by 0.05 e or more.", "A Bader charge is not an oxidation state: in a salt it's usually smaller, and in an alloy it also counts how the atoms share the space.", "Our own script averages the atoms' charges, and gives any maximum of the density on a bond between two like atoms of a non-metal or metalloid to those atoms.", "Electrons between the atoms, as in an electride, count as an atom's unless the density has a maximum there."], "values": {"mean_charges_e": {"Ni": -0.19, "Cu": 0.0, "Zn": 0.24}, "charges_of_unlike_sites_e": {"Ni1": -0.23, "Ni2": -0.23, "Ni3": -0.13}, "mean_basin_volumes_Å3": {"Ni": 11.8, "Cu": 11.0, "Zn": 11.0}}, "structure": {"cell": {"a": 2.876, "c": 13.805}, "sites": [["Ni", "1a", 0, 0, 0], ["Ni", "2g", 0, 0, 0.2015], ["Ni", "2g", 0, 0, 0.4025], ["Cu", "1d", 0.5, 0.5, 0.5], ["Zn", "2h", 0.5, 0.5, 0.101], ["Zn", "2h", 0.5, 0.5, 0.3041]], "relaxed_in": "r²SCAN", "starting_structure": "a calculated one from the Alexandria database"}, "ground_state": {"method": "r²SCAN", "program": "our DFT code", "energy_above_hull_meV_per_atom": 20, "magnetic_order": "none"}, "run_times": {"this_property": ["Our DFT code, r²SCAN single point with Bader charges (10 atoms, 864 k-points): 44 s on 4 vCPUs (AMD EPYC)."]}}